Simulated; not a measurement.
{"material": "amorphous Al₀.₆Si₀.₄O₁.₇ on monolayer MoS₂", "family": "amorphous insulators on monolayer channels", "design": {"channel": "MoS2", "host": "Al", "guest": "Si", "share": 0.4, "nitrogen": 0}, "what": "one periodic stack of amorphous Al₀.₆Si₀.₄O₁.₇ and monolayer MoS₂, with two interfaces", "formula": "Al30Mo12H8O89S24Si20", "method": "A stack is periodic, with one perfect trigonal prismatic sheet of 12 formula units between the two faces of a film of the insulator. The film was melted and quenched alone by the learned potential PET-MAD, with every mass set to 25 u, and four hydrogens on each face, which extra anions balance (two H₂O in an oxide). Restraints kept it within 21 Å, the anions apart, and each hydrogen on an anion near its face. That potential, with D3's dispersion, laid the sheet on the film and set the stack's height. Then r²SCAN+rVV10 relaxed its atoms for up to about eight steps at Γ, and r²SCAN at one other k-point lined up the sheet and the film's middle by the potentials at their atoms. The insulator's edges are medians over 6 cells of the glass alone, which PET-MAD quenched and r²SCAN relaxed. They are from PBE0 with 1/ε∞ of exact exchange, in one snapshot of PET-MAD's zero-point and 300 K vibrations. The sheet is cut from the 2H crystal, as r²SCAN+rVV10 relaxes that. Its edges are the free sheet's in HSE06, each moved as spin–orbit coupling moves r²SCAN's. The code is our DFT code, but for the crystal, the spin–orbit shifts and the glass's ε∞, which are VASP's.", "check_against_measurements": {"summary": "This method failed its check, against 20 barriers for holes by photoemission on MoS₂ and WS₂ of one or more layers. A change of insulator was 1.31 eV off (root mean square), where 0.5 was allowed and predicting no change gives 1.28. The values were 1.0 eV off, and the worst, one each of TiO₂ and ZnO, 2.5 eV. Three changes of channel on silica were 0.95 eV off, against 0.57. Six conduction edges by internal photoemission were from 0.4 eV too low to 1.4 eV too high. These figures are from before hydrogen was tethered to the anions in the melt. The channel's gap, which the barrier for electrons subtracts, is unchecked, as are the density, the permittivity and the bonds.", "properties": {}}, "caveats": ["The barriers rest on the dipoles of the film's faces, which the potential and the assumed amount of hydrogen set, and the standard errors leave that out. The potential feels no long-range field, and nothing keeps a film unpolarised. So a stack's barriers are for the film's middle, between faces whose own can differ by 2 eV. An insulator that is grown on a sheet may meet it quite differently, and its screening of the sheet's gap isn't included.", "A stack has a gap if r²SCAN gives it over 0.3 eV at its one k-point. The others are averaged in, and the mean is unsound if they are the majority.", "By our own rule, a cell is partly crystallised if its cations' strongest Bragg peak is over half a perfect crystal's. Glassy ones have 0.15 to 0.4 of it, and some lie between.", "The hybrid's gaps of these glasses can miss those of real films by about 2 eV either way. Silica's is 9.9 eV against a measured 8.9 (Afanas'ev and Stesmans, 2000).", "The quick quench leaves defects in some films, such as molecules of water, or silicon with under four anions."], "against_photoemission": "This very pair wasn't compared. In the check's Al₂O₃ on monolayer MoS₂, the insulator's conduction edge over the channel's valence edge is 0.31 eV above one group's measured value, and the barrier for holes is 0.61 eV below one group's measured value. In the check's Al₂O₃ on multilayer MoS₂, the barrier for holes is within 0.1 eV of the median of 2 series of measurements (whose values span 0.0 eV). In the check's Al₀.₇₁Hf₀.₂₉O₁.₆₅ on multilayer MoS₂, the barrier for holes is 0.25 eV below one group's measured value. This design may miss by another amount.", "this_stack": {"electron_barrier_ev": 2.261, "hole_barrier_ev": 3.791, "r2scan_gap_at_one_k_point_ev": 2.104}, "mean_of_all_stacks": {"electron_barrier_ev": 2.426, "hole_barrier_ev": 3.625, "percent_with_a_gap": 100.0}, "partly_crystallised": false, "strongest_bragg_peak_of_the_cations": 0.187, "closest_pair_across_without_hydrogen": {"atoms": "S–O", "angstrom": 2.92}, "hydrogens_on_no_anion": 0, "oxygens_with_two_or_more_hydrogens": 0, "silicons_with_under_four_anions": 0, "quench_ps": 14.4, "structure_from_learned_potential": {"lattice_angstrom": [[11.0, 0.0, 0.0], [-5.5, 9.526, 0.0], [0.0, 0.0, 26.034]], "sites_fractional": [["Mo", 0.1591, 0.6582, 0.0495], ["S", 0.828, 0.3265, 0.9903], ["S", 0.8251, 0.3252, 0.1097], ["Mo", 0.3261, 0.9919, 0.0485], ["S", 0.9927, 0.6578, 0.9895], ["S", 0.9927, 0.6592, 0.1086], ["Mo", 0.159, 0.1579, 0.0482], ["S", 0.8255, 0.8247, 0.9892], ["S", 0.8265, 0.8253, 0.1089], ["Mo", 0.3255, 0.4918, 0.0493], ["S", 0.992, 0.1602, 0.9893], ["S", 0.9932, 0.1574, 0.1088], ["Mo", 0.4934, 0.825, 0.049], ["S", 0.1565, 0.49, 0.9909], ["S", 0.1597, 0.4923, 0.1096], ["Mo", 0.4931, 0.3251, 0.0485], ["S", 0.1594, 0.9913, 0.9886], ["S", 0.1597, 0.9926, 0.1081], ["Mo", 0.659, 0.6584, 0.0493], ["S", 0.3266, 0.3265, 0.989], ["S", 0.3252, 0.3228, 0.1075], ["Mo", 0.826, 0.9914, 0.049], ["S", 0.4923, 0.658, 0.9895], ["S", 0.4928, 0.6591, 0.1089], ["Mo", 0.6604, 0.1586, 0.0492], ["S", 0.3258, 0.8239, 0.9893], ["S", 0.3274, 0.8267, 0.1085], ["Mo", 0.826, 0.4916, 0.0496], ["S", 0.494, 0.1586, 0.9889], ["S", 0.4924, 0.1589, 0.1082], ["Mo", 0.9927, 0.8251, 0.0488], ["S", 0.6603, 0.4926, 0.9894], ["S", 0.6581, 0.4913, 0.1089], ["Mo", 0.9922, 0.3252, 0.0504], ["S", 0.6596, 0.9914, 0.9894], ["S", 0.6603, 0.9917, 0.1086], ["Al", 0.4447, 0.9711, 0.5844], ["Al", 0.944, 0.4724, 0.8236], ["O", 0.4905, 0.3628, 0.2814], ["O", 0.5972, 0.4482, 0.3743], ["Si", 0.5861, 0.3523, 0.3261], ["Al", 0.0665, 0.8192, 0.8298], ["Si", 0.6694, 0.5091, 0.6684], ["O", 0.1367, 0.0752, 0.5471], ["Al", 0.0896, 0.9059, 0.5303], ["O", 0.0685, 0.656, 0.8288], ["Al", 0.8497, 0.1685, 0.8465], ["Si", 0.827, 0.8773, 0.8165], ["O", 0.5049, 0.7151, 0.3877], ["O", 0.5858, 0.3465, 0.6832], ["O", 0.2967, 0.5267, 0.4493], ["O", 0.8065, 0.5608, 0.6333], ["O", 0.7821, 0.0523, 0.3932], ["O", 0.1458, 0.8206, 0.2072], ["Al", 0.1807, 0.3882, 0.8545], ["O", 0.0783, 0.8346, 0.7601], ["O", 0.7286, 0.8172, 0.5665], ["O", 0.014, 0.8024, 0.6699], ["Al", 0.5026, 0.1623, 0.6865], ["Si", 0.2272, 0.8596, 0.4411], ["O", 0.3403, 0.7205, 0.7965], ["Si", 0.1951, 0.2409, 0.5457], ["O", 0.4516, 0.6337, 0.5499], ["O", 0.3421, 0.3385, 0.5166], ["Al", 0.0885, 0.5754, 0.3335], ["O", 0.736, 0.2543, 0.5223], ["O", 0.5675, 0.5597, 0.6468], ["O", 0.8132, 0.1877, 0.7772], ["O", 0.5626, 0.5499, 0.4646], ["Al", 0.0945, 0.2955, 0.3263], ["O", 0.2132, 0.8753, 0.5018], ["Si", 0.9446, 0.8316, 0.4251], ["O", 0.5849, 0.0681, 0.2138], ["Al", 0.5698, 0.7656, 0.3196], ["O", 0.7689, 0.4182, 0.8139], ["O", 0.9904, 0.3874, 0.3112], ["Si", 0.5808, 0.178, 0.5019], ["Si", 0.8766, 0.0087, 0.3618], ["Al", 0.6299, 0.966, 0.6597], ["Al", 0.517, 0.805, 0.7825], ["O", 0.2196, 0.7409, 0.7071], ["O", 0.0294, 0.2896, 0.6845], ["O", 0.7657, 0.8686, 0.3258], ["O", 0.9419, 0.2972, 0.5888], ["O", 0.279, 0.533, 0.8915], ["O", 0.5428, 0.0602, 0.6427], ["O", 0.8318, 0.0799, 0.5024], ["Si", 0.659, 0.0227, 0.2584], ["O", 0.7442, 0.3956, 0.3016], ["O", 0.8046, 0.0572, 0.6436], ["O", 0.8002, 0.3069, 0.3865], ["O", 0.5189, 0.4406, 0.7794], ["Al", 0.8788, 0.9488, 0.2681], ["O", 0.064, 0.6886, 0.2957], ["Si", 0.3327, 0.6515, 0.4036], ["O", 0.2776, 0.5685, 0.6539], ["O", 0.5439, 0.8925, 0.292], ["O", 0.1987, 0.9708, 0.8549], ["O", 0.9957, 0.7686, 0.5719], ["O", 0.8788, 0.6119, 0.2201], ["O", 0.5379, 0.2643, 0.4586], ["Si", 0.885, 0.2252, 0.6421], ["Al", 0.2798, 0.143, 0.8404], ["O", 0.9708, 0.3813, 0.4685], ["Al", 0.7032, 0.0172, 0.4524], ["Al", 0.1205, 0.3637, 0.4499], ["O", 0.3029, 0.8202, 0.6131], ["Si", 0.3413, 0.3595, 0.7617], ["O", 0.997, 0.3464, 0.8505], ["O", 0.5693, 0.1746, 0.7565], ["O", 0.2973, 0.2021, 0.7773], ["O", 0.9429, 0.8738, 0.4873], ["O", 0.9722, 0.1062, 0.3123], ["Al", 0.6338, 0.703, 0.4273], ["O", 0.5847, 0.9712, 0.8177], ["O", 0.097, 0.2886, 0.3917], ["Al", 0.2003, 0.3722, 0.6582], ["O", 0.8698, 0.0223, 0.8448], ["Al", 0.4858, 0.129, 0.4074], ["Al", 0.5935, 0.3244, 0.7981], ["Al", 0.1887, 0.8898, 0.704], ["Si", 0.4073, 0.4498, 0.2711], ["O", 0.3154, 0.0046, 0.4117], ["O", 0.5075, 0.606, 0.2922], ["O", 0.8975, 0.7915, 0.84], ["O", 0.4728, 0.2351, 0.8516], ["Al", 0.6211, 0.6256, 0.7665], ["Al", 0.4619, 0.6193, 0.6713], ["Al", 0.6336, 0.4469, 0.4389], ["O", 0.5117, 0.6741, 0.7349], ["O", 0.0667, 0.7954, 0.4188], ["O", 0.5434, 0.7866, 0.638], ["O", 0.7276, 0.1769, 0.8855], ["O", 0.1938, 0.2317, 0.8732], ["Si", 0.2206, 0.6828, 0.6469], ["O", 0.027, 0.4825, 0.7609], ["Al", 0.9155, 0.7874, 0.7267], ["Si", 0.9656, 0.6811, 0.6219], ["O", 0.5499, 0.9124, 0.5561], ["Si", 0.8161, 0.3066, 0.3238], ["O", 0.5265, 0.1933, 0.3464], ["O", 0.3033, 0.7654, 0.4309], ["O", 0.9709, 0.8659, 0.2575], ["O", 0.8595, 0.8932, 0.7543], ["O", 0.8051, 0.2809, 0.6808], ["O", 0.7491, 0.1566, 0.2969], ["O", 0.022, 0.5518, 0.3944], ["Al", 0.4137, 0.5119, 0.5016], ["O", 0.7704, 0.9852, 0.2314], ["O", 0.5988, 0.9533, 0.727], ["O", 0.2561, 0.6028, 0.3493], ["O", 0.7485, 0.6199, 0.7235], ["O", 0.2484, 0.3642, 0.2928], ["O", 0.8017, 0.4889, 0.4555], ["Si", 0.6402, 0.0769, 0.7702], ["Al", 0.8153, 0.9128, 0.5134], ["O", 0.0914, 0.279, 0.5105], ["O", 0.7895, 0.7148, 0.4088], ["Si", 0.0131, 0.7457, 0.2477], ["O", 0.6521, 0.7589, 0.8138], ["Si", 0.5689, 0.7818, 0.5728], ["Al", 0.177, 0.6577, 0.7722], ["O", 0.3324, 0.3979, 0.7022], ["O", 0.9787, 0.974, 0.3948], ["O", 0.2046, 0.2966, 0.6034], ["O", 0.3948, 0.4606, 0.2086], ["O", 0.3231, 0.0508, 0.6916], ["O", 0.5738, 0.0664, 0.4534], ["O", 0.6743, 0.8461, 0.4665], ["Si", 0.8952, 0.4373, 0.4269], ["Al", 0.9251, 0.3225, 0.7304], ["O", 0.4602, 0.1031, 0.5439], ["Al", 0.9016, 0.2588, 0.5238], ["O", 0.0573, 0.602, 0.6305], ["O", 0.254, 0.4131, 0.794], ["H", 0.2094, 0.7849, 0.2099], ["H", 0.8226, 0.5333, 0.2425], ["H", 0.5134, 0.0872, 0.2257], ["H", 0.2993, 0.4126, 0.1968], ["H", 0.5134, 0.2134, 0.8808], ["H", 0.1503, 0.1865, 0.9053], ["H", 0.6461, 0.0852, 0.8894], ["H", 0.3214, 0.6196, 0.8723]]}, "structure_after_r2scan": {"lattice_angstrom": [[11.0, 0.0, 0.0], [-5.5, 9.526, 0.0], [0.0, 0.0, 26.034]], "sites_fractional": [["Mo", 0.1421, 0.6632, 0.0453], ["S", 0.8105, 0.3316, 0.9858], ["S", 0.8084, 0.3293, 0.1057], ["Mo", 0.3092, 0.9964, 0.0444], ["S", 0.9757, 0.6624, 0.9848], ["S", 0.9757, 0.6639, 0.1049], ["Mo", 0.142, 0.1624, 0.0443], ["S", 0.8082, 0.8283, 0.9847], ["S", 0.8098, 0.8299, 0.105], ["Mo", 0.3091, 0.4974, 0.0454], ["S", 0.9754, 0.1644, 0.9845], ["S", 0.9757, 0.1615, 0.1048], ["Mo", 0.4762, 0.8293, 0.0449], ["S", 0.1407, 0.4959, 0.9862], ["S", 0.1425, 0.497, 0.1058], ["Mo", 0.4769, 0.3298, 0.0449], ["S", 0.1424, 0.9961, 0.9843], ["S", 0.1426, 0.9966, 0.1044], ["Mo", 0.6423, 0.6627, 0.0453], ["S", 0.3107, 0.332, 0.9854], ["S", 0.3079, 0.3277, 0.1039], ["Mo", 0.8091, 0.9956, 0.0445], ["S", 0.476, 0.6627, 0.9853], ["S", 0.4761, 0.6636, 0.1054], ["Mo", 0.6433, 0.1628, 0.0449], ["S", 0.3088, 0.8286, 0.9848], ["S", 0.3102, 0.8307, 0.1047], ["Mo", 0.8093, 0.4968, 0.0455], ["S", 0.4771, 0.1634, 0.9845], ["S", 0.476, 0.1624, 0.1047], ["Mo", 0.9758, 0.8296, 0.0446], ["S", 0.6433, 0.4968, 0.9851], ["S", 0.6421, 0.496, 0.1055], ["Mo", 0.9755, 0.33, 0.0458], ["S", 0.6418, 0.995, 0.985], ["S", 0.6438, 0.9958, 0.1047], ["Al", 0.4486, 0.9711, 0.5843], ["Al", 0.9435, 0.4679, 0.828], ["O", 0.4942, 0.3628, 0.2827], ["O", 0.6034, 0.449, 0.3753], ["Si", 0.5905, 0.3523, 0.3269], ["Al", 0.068, 0.8077, 0.8373], ["Si", 0.6727, 0.5057, 0.6701], ["O", 0.1425, 0.0753, 0.5473], ["Al", 0.0938, 0.9049, 0.5317], ["O", 0.0694, 0.6465, 0.8385], ["Al", 0.8556, 0.1648, 0.8468], ["Si", 0.8347, 0.8733, 0.8167], ["O", 0.5101, 0.7158, 0.3892], ["O", 0.5865, 0.3428, 0.6839], ["O", 0.3016, 0.5265, 0.4504], ["O", 0.8107, 0.5586, 0.6352], ["O", 0.79, 0.0549, 0.3945], ["O", 0.1453, 0.8209, 0.2063], ["Al", 0.1843, 0.387, 0.8539], ["O", 0.0882, 0.8025, 0.7647], ["O", 0.7348, 0.8184, 0.5678], ["O", 0.0192, 0.7939, 0.6744], ["Al", 0.5041, 0.1595, 0.6882], ["Si", 0.2322, 0.8589, 0.4429], ["O", 0.3363, 0.7259, 0.7958], ["Si", 0.2002, 0.2411, 0.5466], ["O", 0.4578, 0.6347, 0.5505], ["O", 0.3494, 0.3404, 0.5193], ["Al", 0.0941, 0.5763, 0.3339], ["O", 0.7412, 0.2549, 0.524], ["O", 0.5736, 0.5603, 0.649], ["O", 0.8173, 0.1862, 0.7774], ["O", 0.5676, 0.5506, 0.4653], ["Al", 0.0997, 0.2951, 0.3266], ["O", 0.2153, 0.8701, 0.5038], ["Si", 0.9504, 0.8326, 0.4262], ["O", 0.5876, 0.0676, 0.2155], ["Al", 0.5742, 0.7665, 0.3206], ["O", 0.7692, 0.4163, 0.8163], ["O", 0.9953, 0.3875, 0.3125], ["Si", 0.5868, 0.1794, 0.5027], ["Si", 0.8823, 0.009, 0.3627], ["Al", 0.6329, 0.9667, 0.6597], ["Al", 0.5136, 0.8019, 0.783], ["O", 0.2281, 0.7368, 0.7054], ["O", 0.0323, 0.2942, 0.686], ["O", 0.7698, 0.8685, 0.3274], ["O", 0.9483, 0.303, 0.5898], ["O", 0.2887, 0.5327, 0.8892], ["O", 0.5436, 0.0591, 0.6434], ["O", 0.8375, 0.081, 0.504], ["Si", 0.6622, 0.0231, 0.2599], ["O", 0.7487, 0.3959, 0.3027], ["O", 0.8072, 0.0631, 0.6437], ["O", 0.8048, 0.3079, 0.3874], ["O", 0.517, 0.4348, 0.7801], ["Al", 0.8824, 0.9482, 0.2689], ["O", 0.0698, 0.689, 0.2959], ["Si", 0.338, 0.6515, 0.4045], ["O", 0.2828, 0.5659, 0.6522], ["O", 0.5479, 0.8943, 0.2945], ["O", 0.1996, 0.9676, 0.8556], ["O", 0.9999, 0.7732, 0.5756], ["O", 0.8829, 0.6096, 0.221], ["O", 0.5448, 0.2662, 0.4595], ["Si", 0.889, 0.2312, 0.6431], ["Al", 0.2789, 0.1396, 0.8409], ["O", 0.9753, 0.3804, 0.4691], ["Al", 0.7102, 0.0189, 0.4533], ["Al", 0.1251, 0.3638, 0.4504], ["O", 0.3076, 0.8181, 0.6117], ["Si", 0.3399, 0.3535, 0.7616], ["O", 0.0005, 0.343, 0.8507], ["O", 0.5725, 0.1731, 0.7579], ["O", 0.2943, 0.1957, 0.7774], ["O", 0.9478, 0.8735, 0.4885], ["O", 0.9771, 0.1055, 0.3131], ["Al", 0.6397, 0.7042, 0.4282], ["O", 0.587, 0.9678, 0.8179], ["O", 0.1024, 0.2894, 0.3922], ["Al", 0.2022, 0.3709, 0.6588], ["O", 0.8754, 0.0187, 0.8441], ["Al", 0.4916, 0.1305, 0.4085], ["Al", 0.5947, 0.321, 0.8006], ["Al", 0.1952, 0.8819, 0.7056], ["Si", 0.4123, 0.4511, 0.2715], ["O", 0.322, 0.0056, 0.4149], ["O", 0.5103, 0.607, 0.2933], ["O", 0.8991, 0.7827, 0.8416], ["O", 0.4708, 0.231, 0.8524], ["Al", 0.6187, 0.6198, 0.7674], ["Al", 0.4649, 0.6179, 0.672], ["Al", 0.6404, 0.4487, 0.4396], ["O", 0.5092, 0.6698, 0.7362], ["O", 0.0727, 0.7965, 0.4199], ["O", 0.5487, 0.7862, 0.639], ["O", 0.7321, 0.1757, 0.8837], ["O", 0.1951, 0.2299, 0.8728], ["Si", 0.2264, 0.6807, 0.6458], ["O", 0.0225, 0.4883, 0.763], ["Al", 0.9224, 0.7692, 0.7322], ["Si", 0.97, 0.6793, 0.624], ["O", 0.5572, 0.9143, 0.5578], ["Si", 0.8213, 0.3075, 0.3246], ["O", 0.53, 0.1932, 0.3474], ["O", 0.3089, 0.7653, 0.4323], ["O", 0.9732, 0.8637, 0.2592], ["O", 0.8829, 0.8907, 0.7561], ["O", 0.8092, 0.2867, 0.6819], ["O", 0.7537, 0.1571, 0.2983], ["O", 0.0282, 0.5529, 0.3952], ["Al", 0.4186, 0.5123, 0.5021], ["O", 0.7728, 0.9844, 0.2331], ["O", 0.6033, 0.9535, 0.727], ["O", 0.2614, 0.603, 0.3504], ["O", 0.7497, 0.6123, 0.7263], ["O", 0.2529, 0.3637, 0.2928], ["O", 0.8082, 0.4905, 0.4566], ["Si", 0.6444, 0.0753, 0.7711], ["Al", 0.8213, 0.9141, 0.5146], ["O", 0.0978, 0.2805, 0.5115], ["O", 0.7951, 0.7152, 0.4102], ["Si", 0.0165, 0.7448, 0.2481], ["O", 0.6596, 0.7595, 0.812], ["Si", 0.5747, 0.7823, 0.5739], ["Al", 0.1691, 0.6668, 0.7743], ["O", 0.3351, 0.3942, 0.7021], ["O", 0.9848, 0.9747, 0.3959], ["O", 0.2043, 0.2914, 0.6048], ["O", 0.4075, 0.4691, 0.2093], ["O", 0.3253, 0.0455, 0.6948], ["O", 0.5806, 0.0681, 0.4545], ["O", 0.6808, 0.8476, 0.4676], ["Si", 0.9009, 0.4384, 0.4275], ["Al", 0.9278, 0.3272, 0.732], ["O", 0.4647, 0.1035, 0.5442], ["Al", 0.9076, 0.2605, 0.5249], ["O", 0.0622, 0.6003, 0.6297], ["O", 0.2508, 0.4073, 0.7924], ["H", 0.2093, 0.7855, 0.2056], ["H", 0.8255, 0.5323, 0.2437], ["H", 0.5108, 0.0796, 0.2266], ["H", 0.3408, 0.3864, 0.191], ["H", 0.5079, 0.2148, 0.8839], ["H", 0.1567, 0.1899, 0.9062], ["H", 0.6504, 0.0856, 0.89], ["H", 0.3128, 0.6209, 0.873]]}, "definitions": "The barrier for holes is the channel's valence edge less the insulator's, and that for electrons is the insulator's conduction edge less the channel's. By our own rule, the glass's valence edge passes over one filled level for every 20 anions, which in oxides usually puts it 0.2 to 0.7 eV under the highest, and with nitrogen can put it further. Its conduction edge passes over up to as many empty levels that are spread over fewer than ten atoms.", "run_times": ["r²SCAN and HSE06 on the channel in our DFT code, 2 runs (3 to 12 atoms): 8 to 30 s each on 16 vCPUs (AMD EPYC, Intel Xeon).", "melt, quench and vibrations of the glass with PET-MAD, 6 runs (116 atoms): 2,317 to 2,415 s each on 4 vCPUs (AMD EPYC).", "r²SCAN relaxation of the glass in our DFT code, 6 runs (116 atoms): 118 to 211 s each on 16 vCPUs (AMD EPYC, Intel Xeon).", "levels of the glass in our DFT code, once with HSE06 and twice with dielectric-dependent PBE0, 6 runs (116 atoms): 167 to 314 s each on 16 vCPUs (AMD EPYC, Intel Xeon).", "melt and quench of the film with PET-MAD, 16 runs (147 atoms): 955 to 2,383 s each on 4 vCPUs (AMD EPYC, Intel Xeon).", "relaxation of the sheet on the film with PET-MAD and D3, 16 runs (183 atoms): 192 to 834 s each on 4 vCPUs (AMD EPYC, Intel Xeon).", "r²SCAN+rVV10 relaxation of the stack in our DFT code, 16 runs (183 atoms): 45 to 253 s each on 16 vCPUs (AMD EPYC, Intel Xeon)."]}